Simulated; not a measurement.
{"formula": "Cu2Hg2SF6", "space_group": "Fd-3m", "property": "lattice thermal conductivity", "of": {"temperature_K": 300}, "method": {"name": "harmonic phonons by finite displacements in r²SCAN", "program": "Our DFT code for the forces and phonopy 4.13 for the interpolation, with our own scripts for the force constants and sums", "known_error": "In our tests of r²SCAN, 11 of 136 crystals with a measured structure had an imaginary mode, and in 7 crystals whose lowest mode was at 20i to 73i cm⁻¹, VASP's lay within 9 cm⁻¹ of it."}, "notes": ["The electrons are smeared by 0.15 eV, which weakens any anomaly that comes from the Fermi surface.", "The k-points can move a metal's low modes far: in our tests a denser mesh raised one by half in one metal, and made a large imaginary one real in another.", "The spectrum is that of this magnetic state, and weak moments that the real metal lacks could hide an instability.", "The values leave out spin–orbit coupling.", "The remaining notes are on the crystal's structure and ground state.", "Without a U, r²SCAN can turn an insulating oxide or halide with moments into a metal.", "r²SCAN can give a metal moments that are too large, or that the real one lacks, and can choose the wrong order."], "caution": "Some of these results are doubtful; see the notes after them.", "structure": {"origin_choice": 2, "cell": {"a": 10.74}, "sites": [["Cu", "16c", 0, 0, 0], ["Hg", "16d", 0.5, 0.5, 0.5], ["S", "8b", 0.375, 0.375, 0.375], ["F", "48f", 0.3174, 0.125, 0.125]], "relaxed_in": "r²SCAN", "starting_structure": "a measured one from the Crystallography Open Database"}, "values": {"conductivity_W_per_m_K": null}, "ground_state": {"method": "r²SCAN", "program": "our DFT code", "energy_above_hull_meV_per_atom": 7, "magnetic_order": "ferromagnetic", "kind_of_order_is_decided_in_this_method": false}, "notes_on_the_results": {"notes": ["No conductivity was calculated, since the Boltzmann equation needs every phonon to be real.", "The imaginary modes weren't calculated again with more k-points, although too few can make one where the bands are steep.", "There are imaginary modes at 3 of the 3 wavevectors that were calculated. The lowest calculated mode is 592i cm⁻¹ at Γ. It has 100% of its kinetic energy on F. F moves furthest. So in r²SCAN the crystal would distort at 0 K, but that functional can invent such a mode in a magnetic metal. In our test it gave a stable ferromagnet (hcp Co) a mode of about 250i cm⁻¹ in two codes, where PBEsol has a real one at 266 cm⁻¹. But 12% of the modes in its spectrum are imaginary, against 1% in that test.", "The remaining notes are on the crystal's structure and ground state.", "The magnetic order is undecided, since the lowest states are too close to rank with confidence.", "The Cu ions lie on a symmetry axis and, by a rough count from the net moment, may have their d level partly filled, and no run started from a Jahn–Teller distortion that alternates from ion to ion. So r²SCAN could have missed a gap that needs such a distortion, or an order of the orbitals or charges."]}, "run_times": {"this_property": ["Our DFT code, r²SCAN single point (22 atoms, 128 k-points, spin-polarised): 29 s on 4 vCPUs (AMD EPYC).", "Our DFT code, r²SCAN single point, 19 runs (spin-polarised): from 51 s (22 atoms, 128 k-points) to 3.5 min (44 atoms, 64 k-points) on 16 vCPUs (AMD EPYC), summing to 40 min.", "phonopy, phonon spectrum and thermal properties from given force constants (22 atoms): 2 s on 4 vCPUs (AMD EPYC).", "phonopy, phonon density of states from given force constants (22 atoms): 2 s on 4 vCPUs (AMD EPYC).", "Together these used 11 vCPU-hours."]}}